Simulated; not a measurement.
{"step": "C• + H₂ → C–H + H", "site": "a dangling bond on C, backed by three C (a C on a Si site of the top layer)", "place": "0.9 Å into the 4H-SiC from interface 1, the Si face, (0001), of 4H-SiC under SiO₂", "stack": "SiO₂ on the polar faces of 4H-SiC (model 4)", "series": ["a molecule that passivates one dangling bond and frees an H atom (at H183, a dangling bond on C, backed by three C (a C on a Si site of the top layer)) in a stack of SiO₂ on the polar faces of 4H-SiC (model 4), by the molecule", "the step X• + H₂ → X–H + H (X is the site's own atom), at the dangling bonds in a stack of SiO₂ on the polar faces of 4H-SiC (model 4)"], "model": "The clean cell has 280 atoms and is 11.1 × 11.1 Å in the plane. It repeats 15 Å of 4H-SiC and 11 Å of amorphous SiO₂, with no vacuum. In the plane the 4H-SiC has r²SCAN's lattice constant (a = 3.078 Å). The film is one small, fully bonded network of about 2.3 g/cm³, which stands in for the glass. Interface 1 has 11 Si–O bonds to the film, with one C adatom on a hollow between three Si (the H3 site) and one C atom on a Si site of the top plane. Interface 2 has six C–Si and three C–O bonds to the film. The cell is one of 48 networks that were annealed by switching bonds under a model of springs, with eight H atoms on chosen sorts of site. The learned potential PET-MAD relaxed the lowest, and r²SCAN chose among eight for a low energy, a clean gap, a small field in the channel and a usual density. The cell was aged until 47 anneals and pushes with PET-MAD proposed nothing that r²SCAN put 0.01 eV lower. r²SCAN then relaxed its atoms and its period. A real interface has many local structures, and this is only one.", "method": "Plane-wave PAW DFT in our DFT code, with waves that fade out about a cutoff of 510 eV and end at 561, the one k-point (¼, ¼, ¼) and 0.01 eV of Gaussian smearing. A model of springs sketched routes for this step, with its possible partners and the sides from which they meet. PET-MAD and another learned potential followed those, and proposed 3 routes. The meta-GGA r²SCAN took a single point at each one's top, and relaxed the ends of each, with all atoms free in a fixed lattice. It ran a climbing-image nudged elastic band of five inner images on 1 of them. The screened hybrid HSE06 then relaxed that route's ends and band again. The values in the double range-separated hybrid HISS and the long-range corrected hybrid LC-ωPBE are single points on HSE06's structures. The values in r²SCAN+rVV10 and the GGA RPBE are single points on r²SCAN's structures. The periodic images of each stage's fitted dipole are removed by this study's own model of layered dielectrics. Every functional's start, top and end were solved with a search for lower electronic states. This is one step at one site of one model, and another mechanism can be lower. The energies have no vibrations, tunnelling or temperature.", "known_errors": "Against 10 measured activation energies of H₂'s reaction with dangling bonds and of the H's loss, with zero-point terms, HSE06 was 0.35 eV off on average (16% of their size). That missed our marks, but beat predicting no change between like cases. The others' mean misses were: HISS 0.36 eV (17%), r²SCAN 0.39 eV (18%). At the Si and Ge of a channel, its barriers counted from H₂ in the gas were on average 0.33 eV too low (21%), and its energies to free an H atom 0.48 eV too high (18%). Some of the measured barriers count from H₂ dissolved in the oxide, which could move that first error by 0.1 eV (6%) either way. Those are all in Si, SiGe, SiC or SiO₂, and no other material's, passivant's or step's energy was checked. In 162 cases drawn at random, a wider search from another seed found a top over 0.1 eV lower in r²SCAN for 11, by up to 1.05 eV (65% of its barrier). In 124 cases, VASP's r²SCAN barrier on the same structures differed by 0.01 eV on average (0.9%). A site alone was relaxed once from the clean stack's structure, with no search for lower forms. ", "conventions": "The reaction energy is the end's less the start's. Each is this route's own local minimum, with the reactants or the products side by side, and their lowest form can lie well under it. Atoms keep their numbers in the clean stack, but for added ones and the site's own H, which follow those, and z runs across the layers. Each near atom is given in one periodic image, so a bond may cross the cell's edge. An IAO charge is an atom's charge in our DFT code's intrinsic atomic orbitals.", "bonds_in_HSE06": {"broken": ["H281–H282"], "formed": ["C169–H281"]}, "barrier_eV": {"HSE06": 0.56, "HISS": 0.62, "LC-ωPBE": 0.6, "r²SCAN": 0.56, "r²SCAN+rVV10": 0.55, "RPBE": 0.6}, "reverse_barrier_eV": {"HSE06": 0.18, "HISS": 0.28, "LC-ωPBE": 0.33, "r²SCAN": 0.1, "r²SCAN+rVV10": 0.11, "RPBE": 0.07}, "reaction_energy_eV": {"HSE06": 0.38, "HISS": 0.34, "LC-ωPBE": 0.27, "r²SCAN": 0.46, "r²SCAN+rVV10": 0.44, "RPBE": 0.53}, "eV over the neutral dangling bond alone and H₂ in the gas": {"start": {"HSE06": 0.2, "HISS": 0.16, "LC-ωPBE": 0.19, "r²SCAN": 0.11, "r²SCAN+rVV10": 0.0, "RPBE": 0.45}, "top": {"HSE06": 0.76, "HISS": 0.78, "LC-ωPBE": 0.79, "r²SCAN": 0.68, "r²SCAN+rVV10": 0.55, "RPBE": 1.05}, "end": {"HSE06": 0.58, "HISS": 0.5, "LC-ωPBE": 0.46, "r²SCAN": 0.57, "r²SCAN+rVV10": 0.44, "RPBE": 0.98}}, "eV over the neutral passivated site alone and a free H atom": {"start": {"HSE06": -0.25, "HISS": -0.23, "LC-ωPBE": -0.15, "r²SCAN": -0.5, "r²SCAN+rVV10": -0.57, "RPBE": -0.25}, "top": {"HSE06": 0.31, "HISS": 0.39, "LC-ωPBE": 0.45, "r²SCAN": 0.06, "r²SCAN+rVV10": -0.02, "RPBE": 0.34}, "end": {"HSE06": 0.13, "HISS": 0.11, "LC-ωPBE": 0.12, "r²SCAN": -0.04, "r²SCAN+rVV10": -0.13, "RPBE": 0.28}}, "reaction_energy_between_the_separated_parts_eV": {"HSE06": 0.45, "HISS": 0.39, "LC-ωPBE": 0.34, "r²SCAN": 0.61, "r²SCAN+rVV10": 0.57, "RPBE": 0.7}, "agreement_of_the_functionals": {"spread_of_the_barrier": "0.07 eV, or 12% of HSE06's barrier", "all_give_the_reaction_energy_one_sign": true}, "paths": {"HSE06": {"distance_along_it_angstrom": [0.0, 0.73, 1.44, 2.09, 2.52, 3.06, 3.51], "uncorrected_energy_eV": [0.0, 0.03, 0.13, 0.56, 0.46, 0.39, 0.38], "lengths_angstrom": {"C169–H281": [2.92, 2.37, 1.95, 1.24, 1.1, 1.09, 1.09], "H281–H282": [0.74, 0.74, 0.75, 1.04, 1.54, 1.99, 2.41]}}, "r²SCAN": {"distance_along_it_angstrom": [0.0, 0.52, 1.04, 1.56, 2.04, 2.72, 3.35], "uncorrected_energy_eV": [0.0, 0.01, 0.07, 0.18, 0.56, 0.48, 0.46], "lengths_angstrom": {"C169–H281": [2.85, 2.45, 2.14, 1.82, 1.23, 1.1, 1.09], "H281–H282": [0.74, 0.74, 0.74, 0.75, 1.07, 1.75, 2.34]}}}, "hydrogen's_vibrations_in_r²SCAN": {"moving_atoms_with_all_others_held": ["H281", "H282"], "harmonic_modes_per_cm": {"start": [161, 272, 350, 378, 513, 4433], "top": ["937i", 388, 450, 1157, 1205, 1348], "end": [172, 321, 440, 1202, 1210, 2898], "H₂ in the gas": [4437]}, "zero_point_energy_to_add_eV": {"barrier": {"H": -0.097, "D": -0.068}, "top_over_H₂_in_the_gas": {"H": 0.01, "D": 0.0}, "reverse_barrier": {"H": -0.105, "D": -0.074}, "reaction_energy": {"H": 0.008, "D": 0.006}}}, "rates": {"about": "Estimates as (kT/h) exp(−barrier/kT), with any zero-point term above, and with no entropy or tunnelling. They are for atoms that already lie as at that end, so the supply of a reactant isn't in them. A barrier under 0.15 eV has none, nor has a path with no top between its ends, or an end that is held or that lies over a dip. The isotope ratio is from the harmonic partition functions of the modes above. An error of 0.1 eV is a factor of 18 at 125 °C, and of 6 at 400 °C.", "forward at 125 °C": {"log10_per_second": {"HSE06": 7.1, "HISS": 6.3, "LC-ωPBE": 6.6, "r²SCAN": 7.1, "r²SCAN+rVV10": 7.2, "RPBE": 6.6}, "spread_in_decades": 0.9, "rate_over_that_with_D_for_every_moving_H": 4.0}, "forward at 400 °C": {"log10_per_second": {"HSE06": 9.7, "HISS": 9.2, "LC-ωPBE": 9.4, "r²SCAN": 9.7, "r²SCAN+rVV10": 9.8, "RPBE": 9.4}, "spread_in_decades": 0.6, "rate_over_that_with_D_for_every_moving_H": 2.7}, "reverse at 125 °C": {"log10_per_second": {"HISS": 10.7, "LC-ωPBE": 10.1}, "spread_in_decades": 0.6, "rate_over_that_with_D_for_every_moving_H": 3.2}, "reverse at 400 °C": {"log10_per_second": {"HISS": 11.8, "LC-ωPBE": 11.5}, "spread_in_decades": 0.3, "rate_over_that_with_D_for_every_moving_H": 2.2}}, "electrons_in_HSE06": {"gap of 4H-SiC, eV": 3.13, "start": {"iao_charges": {"H281": -0.01, "H282": 0.01, "C169": 0.01}, "hirshfeld_spins": {"C169": 0.57}, "localised orbitals over the valence edge of 4H-SiC": [{"eV": 1.13, "spin": "up", "filling": 1.0, "largest_shares": {"C169": 0.43}}, {"eV": 3.46, "spin": "down", "filling": 0.0, "largest_shares": {"C169": 0.19, "Si137": 0.03, "Si138": 0.03, "Si140": 0.03}}]}, "top": {"iao_charges": {"H281": 0.1, "H282": -0.02, "C169": -0.03}, "hirshfeld_spins": {"H282": 0.43, "C169": 0.25, "H281": 0.08}, "localised orbitals over the valence edge of 4H-SiC": [{"eV": 0.59, "spin": "up", "filling": 1.0, "largest_shares": {"H282": 0.32, "C169": 0.2, "H281": 0.1}}, {"eV": 3.42, "spin": "down", "filling": 0.0, "largest_shares": {"H282": 0.27, "C169": 0.12, "H281": 0.06}}]}, "end": {"iao_charges": {"H281": 0.18, "H282": 0.01, "C169": -0.09}, "hirshfeld_spins": {"H282": 0.77}}}, "ends_in_HSE06": {"start": [{"atom": "H281", "bonds_angstrom": {"H282": 0.742}}, {"atom": "H282", "bonds_angstrom": {"H281": 0.742}}, {"atom": "C169", "bonds_angstrom": {"C153": 1.573, "C152": 1.576, "C155": 1.578}, "bond_angles_degrees": [117.3, 117.8, 117.9]}], "end": [{"atom": "H281", "bonds_angstrom": {"C169": 1.092}}, {"atom": "H282", "bonds_angstrom": {}}, {"atom": "C169", "bonds_angstrom": {"H281": 1.092, "C153": 1.637, "C152": 1.639, "C155": 1.642}, "bond_angles_degrees": [105.1, 105.3, 105.4, 113.0, 113.4, 113.6]}]}, "near_atoms_in_HSE06_angstrom": {"start": {"H282": [-0.19, -0.94, 0.6], "H281": [-0.28, -0.22, 0.48], "C169": [0.13, 0.22, -2.38], "O280": [1.95, 0.58, 1.65], "O249": [-0.43, 1.78, 1.95], "O225": [-2.78, 0.64, -0.38], "O264": [-2.23, -1.96, -0.48], "C152": [-0.25, -1.3, -2.61], "O246": [1.02, -2.82, -0.37], "Si190": [0.84, 1.11, 2.7], "C153": [-0.99, 1.29, -2.65], "C155": [1.63, 0.65, -2.6], "Si214": [-3.21, -0.83, 0.19], "Si166": [-1.99, -1.93, -2.12], "O229": [0.14, -0.07, 3.5], "Si167": [-2.78, 0.92, -2.02], "O271": [-3.11, -0.91, 1.77], "Si170": [-0.71, 3.09, -2.1], "Si173": [2.16, 2.42, -2.08], "Si137": [-0.29, -1.48, -4.55], "Si138": [-1.13, 1.43, -4.57], "Si140": [1.82, 0.7, -4.54], "C124": [0.14, 0.22, -5.21]}, "top, those over 0.1 Å from the start": {"H282": [0.0, 0.0, 0.0], "H281": [0.09, 0.18, -1.02], "C169": [0.12, 0.21, -2.25]}, "end, those over 0.1 Å from the start": {"H282": [-0.31, -0.95, 0.94], "H281": [0.11, 0.23, -1.11], "C169": [0.13, 0.22, -2.2]}}, "run_times": ["r²SCAN relaxation in our DFT code (280 atoms): 35 s on 16 vCPUs (AMD EPYC).", "r²SCAN single point with a search for lower states in our DFT code, 5 runs (279 to 281 atoms): 120 to 274 s each on 16 vCPUs (AMD EPYC, Intel Xeon).", "sketches of the reaction's routes from a model of springs: 6 s on 2 vCPUs (AMD EPYC).", "searches for saddles and their ends with a learned potential, and not DFT (281 atoms): 26 s on one shared H100.", "r²SCAN single point in our DFT code, 3 runs (281 atoms): 51 to 69 s each on 16 vCPUs (AMD EPYC, Intel Xeon).", "r²SCAN relaxation of a reaction's end in our DFT code, 7 runs (279 to 281 atoms): 98 to 313 s each on 16 vCPUs (AMD EPYC, Intel Xeon).", "search of the reaction's routes with the learned potential PET-MAD (281 atoms): 1,786 s on 16 vCPUs (AMD EPYC).", "r²SCAN elastic band in our DFT code (281 atoms): 2,251 s on 16 vCPUs (Intel Xeon).", "HSE06 relaxation in our DFT code (280 atoms): 266 s on 16 vCPUs (AMD EPYC).", "HSE06 single point with a search for lower states in our DFT code, 5 runs (279 to 281 atoms): 27 to 42 s each on one H200.", "HSE06 relaxation of a reaction's end in our DFT code, 3 runs (279 to 281 atoms): 21 to 31 s each on one H200.", "HSE06 elastic band in our DFT code (281 atoms): 147 s on one H200.", "HISS single point with a search for lower states in our DFT code, 5 runs (279 to 281 atoms): 42 to 54 s each on one H200.", "RPBE single point with a search for lower states in our DFT code, 5 runs (279 to 281 atoms): 58 to 133 s each on 16 vCPUs (AMD EPYC).", "r²SCAN+rVV10 single point with a search for lower states in our DFT code, 5 runs (279 to 281 atoms): 80 to 291 s each on 16 vCPUs (AMD EPYC, Intel Xeon).", "LC-ωPBE single point with a search for lower states in our DFT code, 5 runs (279 to 281 atoms): 61 to 86 s each on one H200.", "r²SCAN displacements of hydrogen in our DFT code, 3 runs (281 atoms): 408 to 998 s each on 16 vCPUs (AMD EPYC, Intel Xeon)."]}